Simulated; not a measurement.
{"formula": "BaZn2Ga2", "space_group": "I4/mmm", "property": "Bader charges", "method": {"name": "r²SCAN, with Bader's analysis of the density", "program": "our DFT code", "known_error": "In our tests on over 100 crystals, our DFT code's and VASP's mean charges of an element differed by 0.01 e in the median, and by about 0.3 e at most, in perchlorates, where our DFT code's match a calculation with all the electrons."}, "notes": ["A Bader charge is not an oxidation state: in a salt it's usually smaller, and in an alloy it also counts how the atoms share the space.", "Our own script averages the atoms' charges, and gives any maximum of the density on a bond between two like atoms of a non-metal or metalloid to those atoms.", "Electrons between the atoms, as in an electride, count as an atom's unless the density has a maximum there.", "The remaining notes are on the crystal's structure and ground state.", "Another structure of this formula, one from OQMD in space group I4/mmm too but with its atoms arranged differently, lies 33 meV per atom below the crystal."], "structure": {"cell": {"a": 4.455, "c": 11.089}, "sites": [["Ba", "2a", 0, 0, 0], ["Zn", "4e", 0, 0, 0.3785], ["Ga", "4d", 0, 0.5, 0.25]], "relaxed_in": "r²SCAN", "starting_structure": "a calculated one from the Open Quantum Materials Database"}, "values": {"mean_charges_e": {"Ba": 1.21, "Zn": -0.33, "Ga": -0.28}, "mean_basin_volumes_Å3": {"Ba": 26.2, "Zn": 20.2, "Ga": 21.8}}, "ground_state": {"method": "r²SCAN", "program": "our DFT code", "energy_above_hull_meV_per_atom": 54, "magnetic_order": "none"}, "run_times": {"this_property": ["Our DFT code, r²SCAN single point with Bader charges (5 atoms, 864 k-points): 17 s on 4 vCPUs (AMD EPYC)."]}}